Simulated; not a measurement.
{"formula": "Mg2Cd2TeSe3", "space_group": "C2", "property": "point defect", "of": {"defect": "Li on Mg's site"}, "method": {"name": "HSE06 supercell at one k-point, with the atoms held where r²SCAN+rVV10 left them after a search in PBEsol, and corrected for its size", "program": "VASP 6.6.1, with our DFT code for the band gap and the permittivities, and pydefect 0.10.1 for the correction", "known_error": "Only two deep acceptors' levels were checked, which were 0.06 and 0.13 eV deeper than measured; it binds localised holes less deeply than our study in r²SCAN, by up to 2 eV in the widest gaps."}, "notes": ["Charges from +1 to −1 were calculated, in a supercell of 48 atoms whose images lie 11.5 Å apart. There, at one mean-value k-point, away from Γ, VASP relaxed nine defect structures with PBEsol, and then, with r²SCAN+rVV10, the best at each charge that the defect held. A relaxation stops, often at its first step in the second functional, once it is predicted to gain under 4 meV more in the first or 8 meV in the second, and that gain is counted. One that runs out of steps may have up to 50 meV left. The size correction (after Kumagai and Oba) uses a static permittivity of 8.2 to 8.3 by axis.", "Only the nearest neighbours are listed, so longer bonds may be left out.", "The remaining notes are on the crystal's structure and ground state.", "The gap in r²SCAN+rVV10 is typically 20 to 30% too narrow, by our tests.", "With spin–orbit coupling a gap in r²SCAN+rVV10 is usually too narrow, so it needn't be nearer the real one than the gap without."], "caution": "Some of these results are doubtful; see the notes after them.", "structure": {"cell": {"a": 13.672, "b": 6.128, "c": 6.129, "beta": 116.44}, "sites": [["Mg", "4c", 0.132, 0, 0.3975], ["Cd", "4c", 0.128, 0.4753, 0.8691], ["Te", "2a", 0, 0.7496, 0], ["Se", "2b", 0, 0.2245, 0.5], ["Se", "4c", 0.25, 0.2359, 0.2595]], "relaxed_in": "r²SCAN+rVV10", "starting_structure": "a calculated one from the Open Quantum Materials Database"}, "values": {"host_band_gap_eV": 2.38, "stable_charges": [0, -1], "further_charges_may_be_stable": true, "transition_levels": [{"charges": "0/-1", "above_valence_band_eV": null, "below_conduction_band_eV": null}]}, "ground_state": {"method": "r²SCAN+rVV10", "program": "our DFT code", "energy_above_hull_meV_per_atom": 49, "magnetic_order": "none"}, "notes_on_the_results": {"notes": ["VASP then ran HSE06 on two of the defect's structures and on the perfect cell, with the atoms held. Those are the states that were stable in r²SCAN or might become so, and the hybrid hasn't tested any other charge. The valence-band top is the perfect cell's highest level, moved by r²SCAN's step from its k-point to the true top, and the gap of 2.4 eV is HSE06's by our DFT code. These values leave out spin–orbit coupling, which narrows the ground state's gap by 0.15 eV.", "As the Fermi level rises through the gap, the defect's charge goes from 0 to −1. (0/−1) isn't settled: at a charge of 0, the study in r²SCAN, with self-interaction taken out, traps its hole, and the hybrid binds it less than that study does, and by under 0.6 eV if at all, on a structure from that study. It isn't known whether the defect can turn positive.", "Counting from the valence-band top, the study from r²SCAN+rVV10's energies, in the same gap, has (0/−1) at 0.68 eV. That study's energy at a charge of 0 isn't plain r²SCAN's, whose self-interaction tends to spread a carrier. The trapped hole's energy is taken from its orbital, as calculated in the same structure without that carrier.", "At a charge of −1, it has 3 Se at 2.50 to 2.52 Å and 1 Te at 2.71 Å, where Mg had 3 Se at 2.57 Å and 1 Te at 2.76 Å.", "With self-interaction taken out, the study in r²SCAN traps a hole 0.68 eV from the valence-band top, at a charge of 0. Methods can differ by half an eV or more on such a carrier, even on one structure.", "These further numbers aren't settled. A state at a charge of 0 isn't counted, since a carrier is bound less than in r²SCAN with its self-interaction taken out. If it is counted, then by HSE06's own states, at 0 and −1, (0/−1) lies 0.38 eV above the valence-band top.", "No starting structure put a second hole into the first one's distortion, so a state with two may lie lower than any here, which would deepen its level or add one."]}, "run_times": {"this_property": ["Our DFT code, r²SCAN single point, 2 runs (8 atoms): 8 s (36 k-points) and 30 s (200 k-points) on 4 vCPUs.", "Our DFT code, r²SCAN single point with band energies (8 atoms, 36 k-points, bands at 106 k-points): 9 s on 16 vCPUs (AMD EPYC).", "Our DFT code, r²SCAN single point with band energies, 2 runs (8 atoms): 8 s (75 k-points, bands at 4 k-points) and 13 s (36 k-points, bands at 5 k-points) on 4 vCPUs.", "Our DFT code, HSE06 single point (8 atoms, 48 k-points): 44 s on 16 vCPUs (AMD EPYC).", "Our DFT code, r²SCAN DFPT Γ-point phonons, permittivity and Born charges with their ground state (8 atoms, 72 k-points, 7×7×7 k-mesh for the density and further k-points of its own for the field's response): 2.6 min on 16 vCPUs (AMD EPYC).", "pydefect, finite-size charge corrections, 12 runs: 2 to 3 s each on 4 vCPUs (AMD EPYC), summing to 33 s.", "Its runs, timed or not, include those on the perfect crystal, and the semilocal search for the defect's structures."]}}